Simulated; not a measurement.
{"defect": "a vacancy of N", "passivant": "F", "place": "1.5 Å into the GaN from interface 1, the Ga face, (0001), of GaN under Al₂SiO₅", "stack": "Al₂SiO₅ on GaN(0001)", "series": ["the passivants of one N vacancy (at N122, a vacancy of N) in a stack of Al₂SiO₅ on GaN(0001), by the passivant"], "model": "The clean cell has 275 atoms and is 11.5 × 11.5 Å in the plane. It repeats 13 Å of GaN and 11 Å of amorphous Al₂SiO₅, with no vacuum. The cell is a periodic stack of 13 Å of GaN(0001), at its own r²SCAN lattice in the plane, and 11 Å of amorphous Al₂SiO₅, of about 2.8 g/cm³. The channel's two faces have 14 Ga–O, 7 N–Al, 5 N–Si, 3 N–H and 1 Ga–H bonds. The film has just enough oxygen to close every shell. The learned potentials NEP89 and PET-MAD melted the film and cooled it over about 110 ps, with restraints that kept the faces' chosen bonds, the layers and a small dipole, and kept it from crystallising. It was chosen from several such quenches for a clean gap and a weak field in the channel, in r²SCAN. r²SCAN made and undid 12 defects in it, to let it settle, and relaxed its atoms and its period. A real interface has many local structures, and this is only one model.", "method": "Plane-wave PAW DFT in our DFT code, with waves that fade out about a cutoff of 510 eV and end at 561, the one k-point (¼, ¼, ¼) and 0.01 eV of Gaussian smearing. The meta-GGA r²SCAN and the screened hybrid HSE06 each relaxed all the atoms, at a fixed lattice. The learned potential PET-MAD, which knows no charge, relaxed 86 starts of the bare defect and 48 with the passivant, and proposed their forms. Rough neutral single points, and then the relaxed states' orbitals, suggested which charges could be stable with the Fermi level between about -0.8 and 4.8 eV on HSE06's scale below. No charge past ±4 was tried, nor past ±2 in a cell that differs from the clean one only by an O atom or an added H. r²SCAN relaxed the likeliest forms, and any that were built by rule, with the charge +3, +2, +1, 0, −1, −2, −3 or −4 when bare and +2, +1 or 0 with the passivant. In each charge that the bare defect or the passivated one held, it also relaxed any new form among the lowest two that another learned potential found from those forms and 32 or more distortions. For the bare and the passivated defect that search had two rounds, whose starts and forms are counted together, repeats included. The second had more and other distortions, and handed up to twice as many forms to r²SCAN. In the end, in the model of the images, one Gaussian and its dipole were replaced, unless that gave a lower energy, by three Gaussian charges of either sign, at the defect's centre and 4 Å above and below it, which add up to its own and are fitted to the far atoms' potential. The forms were then ranked again. HSE06 relaxed the lowest of them, and further starts. Each charge's lowest state was then solved again with a free spin and a search for lower electronic states. A charge counts only if it stays at the defect, and its periodic images are removed by this study's own solution of Komsa and Pasquarello's model for layered dielectrics. The single points are only of the charges that HSE06 holds. So small a cell can't show a shallow level. A layer's band edges are calculated apart, in the same functional on a k-mesh, and lined up by the potential at its inner atoms. They are the bulk material's, and lack a thin layer's confinement, though a monolayer's are those of the lone sheet. A crystal's have r²SCAN's shift from spin–orbit coupling, which nothing else has, and a glass's lie in the tails of its bands. No energy has vibrations or temperature.", "known_errors": "Against 10 measured activation energies of H₂'s reaction with dangling bonds and of the H's loss, with zero-point terms, HSE06 was 0.35 eV off on average (16% of their size). That missed our marks, but beat predicting no change between like cases. The others' mean misses were: HISS 0.36 eV (17%), r²SCAN 0.39 eV (18%). At the Si and Ge of a channel, its barriers counted from H₂ in the gas were on average 0.33 eV too low (21%), and its energies to free an H atom 0.48 eV too high (18%). Some of the measured barriers count from H₂ dissolved in the oxide, which could move that first error by 0.1 eV (6%) either way. Those are all in Si, SiGe, SiC or SiO₂, and no other material's, passivant's or step's energy was checked. r²SCAN's anharmonic X–H stretches were on average 2.6% from 12 measured ones, some of them on free surfaces. That failed our check, as it did no better between like cases than predicting no change. Against 10 measured levels of dangling bonds at Si and SiC under SiO₂, HSE06 was 0.58 eV off on average (28% of the gap). That failed our check, as it did no better between like cases than predicting no change. On Si its +1/0 levels were on average 0.31 eV too low (28%), and its 0/−1 levels 0.13 eV too high (12%). On SiC those of a C adatom over a second-layer C, which may not be the measured centre, were 2.01 eV too high (62%). On the hollow site, which was tried afterwards, its +1/0 level was 0.43 eV too low (13%), and its 0/−1 level 0.92 eV too high (28%). Against 46 measured levels of main-group defects in bulk crystals, placed in the middle of such stacks' channels, HSE06 gave a value for 43, and was 0.13 eV off on average (7% of the gap). That missed our marks, but beat predicting no change between like cases. Against 24 measured levels of transition metals placed likewise, HSE06 was 0.18 eV off on average (13% of the gap). That passed our check. Against 9 measured levels in insulators, which are less surely assigned, HSE06 gave a value for 7, and was 0.54 eV off on average (8% of the insulator's calculated gap), mostly too low. That missed our marks, but beat predicting no change between like cases. Against 36 measured valence offsets at insulators, HSE06 was 0.73 eV off on average (36% of their size), mostly too low. That missed our marks, but beat predicting no change between like cases. HSE06's isotropic hyperfine couplings were a median of 22% from 9 measured ones. That missed our marks, but beat predicting no change between like cases. A 4×4 k-mesh moved r²SCAN's formation energies of seven defects by up to 0.03 eV (about 1%) in a stack on Si that is 12 Å wide, and a Si vacancy's by 0.18 eV (about 5%) in one of 11 Å. The search for forms had one round unless the method says two, and it can miss a lower one, above all in a glass. After one round, a harder search put some charge over 0.1 eV lower in r²SCAN in 18 of 70 random defects, by 0.55 eV on average (19% of those formation energies) and up to 1.3. After two, a third round did so in 8 of 50 others, by 0.47 eV on average (23% of those formation energies) and up to 1.0. A state with fewer than two unpaired electrons had our DFT code's light search for lower electronic states, and its standard one lowered none of 180 such states. In 139 defects, VASP's r²SCAN levels on the same structures differed by 0.02 eV on average (0.8% of the first layer's HSE06 gap). In 73 cases drawn at random, a wider search from another seed found a passivated form over 0.1 eV lower in r²SCAN for 21, by up to 3.44 eV (74% of its binding energy). In 69 cases, VASP's r²SCAN binding energy on the same structures differed by 0.03 eV on average (0.5%).", "notes": ["The lone interstitial: In HSE06's charge −1 it brings the new bonds Ga51–F276, Ga52–F276 and Ga55–F276. Charge +3 and +2 is lower in part of the gap, with holes in a new bond between two of the stack's anions beside the F.", "Bare: In HSE06's charge +3, +2 and +1 a neighbouring O has moved into the vacant site and left its own, which makes another defect. So a level between such a charge and another joins two different defects.", "Bare: In HSE06 these atoms have left their sites in the clean stack, by up to 2.6 Å: in charge +3, O217; in charge +2, O158 and O217. The energies and levels of such a charge include that rearrangement.", "Bare: In HSE06's charge +2 the stack has rebonded well beyond the defect, and an atom over 5 Å away has moved by over 1 Å. Its energy and levels include that rearrangement.", "Bare: At a level outside the gap of GaN, one of the two charges would in time give its carrier to those bands. It stays at the defect here, since this thin cell's gap is wider or its own atoms hold it.", "With the passivant: In charge 0 it lies 0.4 Å into the GaN from interface 1, the Ga face, (0001), of GaN under Al₂SiO₅.", "Bare: In a separate study, in a cell of twice the area, charge −2 didn't stay at the defect or gave no result, so it may be bound only by the small cell."], "conventions": "Edges, levels and orbitals count from each functional's own valence edge of GaN, where that layer comes nearest to the bare defect, though a lone interstitial inside that layer counts from the edge at its own place. A built-in field makes that edge vary with depth, which moves any energy that changes the charge. A binding energy is what it takes to remove the passivant, and a reaction energy is negative where passivation gives energy off. An energy at an edge or at mid-gap has the Fermi level there in GaN, and each defect in its lowest held charge. Atoms keep their numbers in the clean stack, added ones follow those, and z runs across the layers. Each near atom is at its periodic image nearest the defect, so a bond may cross the cell's edge. An IAO charge is an atom's charge in our DFT code's intrinsic atomic orbitals.", "band_edges_eV": {"HSE06": {"GaN": {"valence": 0.0, "conduction": 3.21}, "amorphous Al₂SiO₅": {"valence": -0.78, "conduction": 4.93}}, "HISS": {"GaN": {"valence": 0.0, "conduction": 4.06}, "amorphous Al₂SiO₅": {"valence": -1.03, "conduction": 5.73}}, "TASK": {"GaN": {"valence": 0.0, "conduction": 3.11}, "amorphous Al₂SiO₅": {"valence": -0.62, "conduction": 5.9}}, "r²SCAN": {"GaN": {"valence": 0.0, "conduction": 2.36}, "amorphous Al₂SiO₅": {"valence": -0.51, "conduction": 4.11}}, "G₀W₀ from HSE06, in the bulk crystal, on HSE06's scale, with no like correction to the defect's levels": {"known_error": "G₀W₀'s edges aren't shown to be better than the hybrids'. It has no vertex terms or vibrations, its gap of Si is 1.41 eV, or 26% over the 1.12 measured at room temperature, and a start from r²SCAN made seven crystals' gaps 6 to 15% narrower.", "GaN": {"valence": -0.8, "conduction": 3.11}}}, "binding_energy_eV": {"against a free F atom": {"with both in charge +2": {"HSE06": 4.37, "HISS": 4.65, "r²SCAN": 4.58}, "with both in charge +1": {"HSE06": 3.46, "HISS": 3.7, "r²SCAN": 3.81}, "with both in charge 0": {"HSE06": 5.05, "HISS": 5.36, "r²SCAN": 5.27}, "at the valence edge": {"HSE06": 1.9, "HISS": 1.72, "r²SCAN": 2.78}, "at mid-gap": {"HSE06": 3.5, "HISS": 3.75, "r²SCAN": 3.96}, "at the conduction edge": {"HSE06": 4.6, "HISS": 4.56, "r²SCAN": 4.94}}, "against interstitial F, as found at one place 5.1 Å into the GaN": {"at the valence edge, with that as the fluoride ion": {"HSE06": 3.12, "r²SCAN": 3.05}, "at mid-gap, with that as the fluoride ion": {"HSE06": 3.12, "r²SCAN": 3.05}, "at the conduction edge, with that as the fluoride ion": {"HSE06": 2.61, "r²SCAN": 2.86}, "at the valence edge, with that in its lowest charge, which in HSE06 is +3": {"HSE06": -0.15, "r²SCAN": 2.08}}}, "reaction_energy_at_mid-gap_eV": {"exchanging atoms with F₂ molecules": {"HSE06": -2.73, "HISS": -3.1, "r²SCAN": -3.1}, "from HF, giving off 1/2 H₂": {"HSE06": 0.18, "HISS": -0.06, "r²SCAN": -0.28}}, "effect on the gap of GaN": {"bare, it has a deep level in the gap; with the passivant, it has a deep level in the gap": ["HSE06", "HISS", "TASK", "r²SCAN"]}, "lowest_held_charges_as_the_Fermi_level_rises_through_that_gap": {"bare": {"HSE06": ["+3", "+1", "−1"], "HISS": ["+3", "+1", "−1"], "TASK": ["+3", "+1", "−1"], "r²SCAN": ["+3", "+1"]}, "passivated": {"HSE06": ["+2", "0"], "HISS": ["+2", "0"], "TASK": ["+2", "0"], "r²SCAN": ["+2", "0"]}}, "charge_transition_levels_eV": {"bare": {"+3/+2, which are never the lowest together in HSE06": {"HSE06": 2.47, "HISS": 2.93, "TASK": 1.97, "r²SCAN": 1.81}, "+3/+1": {"HSE06": 2.12, "HISS": 2.6, "TASK": 1.85, "r²SCAN": 1.52}, "+2/+1, which are never the lowest together in HSE06": {"HSE06": 1.77, "HISS": 2.27, "TASK": 1.73, "r²SCAN": 1.24}, "+1/0, which are never the lowest together in HSE06": {"HSE06": 3.39, "HISS": 3.92, "TASK": 2.81, "r²SCAN": 2.69}, "+1/−1": {"HSE06": 3.07, "HISS": 3.59, "TASK": 2.55, "r²SCAN": 2.44}, "0/−1, which are never the lowest together in HSE06": {"HSE06": 2.76, "HISS": 3.26, "TASK": 2.28, "r²SCAN": 2.19}, "−1/−2": {"HSE06": 4.36, "HISS": 5.05, "TASK": 4.16}, "−2/−3": {"HSE06": 4.41, "HISS": 4.82, "TASK": 3.96}}, "passivated": {"+2/+1, which are never the lowest together in HSE06": {"HSE06": 2.68, "HISS": 3.22, "TASK": 2.22, "r²SCAN": 2.01}, "+2/0": {"HSE06": 2.24, "HISS": 2.74, "TASK": 1.76, "r²SCAN": 1.62}, "+1/0, which are never the lowest together in HSE06": {"HSE06": 1.8, "HISS": 2.26, "TASK": 1.31, "r²SCAN": 1.23}}}, "agreement_of_the_functionals": {"spread_of_the_binding_energy_at_mid-gap": "0.46 eV, or 13% of HSE06's binding energy", "all_give_the_reaction_with_the_elements_one_sign": true}, "bare_at_mid-gap_in_HSE06": [{"charge": "+3", "net_spin_moment_mu_B": 0, "atoms": [{"atom": "Ga140", "bonds_angstrom": {"N126": 1.872, "O155": 1.89, "N127": 1.904, "O152": 1.98}, "bond_angles_degrees": [100.4, 106.8, 109.3, 110.7, 112.8, 116.0], "iao_charge": 0.98, "iao_charge_in_the_clean_stack": 0.93}, {"atom": "Ga137", "bonds_angstrom": {"O217": 1.875, "N123": 1.884, "N121": 1.888, "O152": 1.976}, "bond_angles_degrees": [99.6, 103.9, 107.6, 111.2, 112.3, 119.8], "iao_charge": 0.98, "iao_charge_in_the_clean_stack": 0.92}, {"atom": "Ga107", "bonds_angstrom": {"N98": 1.897, "N95": 1.904, "N92": 1.91, "O152": 2.09}, "bond_angles_degrees": [103.9, 104.5, 105.0, 113.5, 113.9, 114.6], "iao_charge": 0.9, "iao_charge_in_the_clean_stack": 0.85}, {"atom": "Ga143", "bonds_angstrom": {"O158": 1.852, "N129": 1.919, "N125": 1.936, "O152": 2.077}, "bond_angles_degrees": [94.5, 104.9, 105.8, 111.0, 115.4, 121.8], "iao_charge": 1.02, "iao_charge_in_the_clean_stack": 0.95}, {"atom": "O152", "bonds_angstrom": {"Ga137": 1.976, "Ga140": 1.98, "Ga143": 2.077, "Ga107": 2.09}, "bond_angles_degrees": [103.5, 105.5, 109.7, 110.4, 112.6, 115.0], "iao_charge": -0.7, "iao_charge_in_the_clean_stack": -0.84}, {"atom": "Al189", "bonds_angstrom": {"O155": 1.759, "O217": 1.767, "O267": 1.796, "O156": 1.883}, "bond_angles_degrees": [82.1, 95.1, 99.1, 112.6, 115.9, 130.7], "iao_charge": 1.39, "iao_charge_in_the_clean_stack": 1.34}, {"atom": "Al195", "bonds_angstrom": {"O163": 1.794, "O151": 1.797, "O182": 1.824, "O217": 1.825}, "bond_angles_degrees": [89.7, 98.2, 99.4, 102.2, 128.7, 145.0], "iao_charge": 1.39, "iao_charge_in_the_clean_stack": 1.35}, {"atom": "O154", "bonds_angstrom": {"Si238": 1.575, "Ga139": 1.823}, "bond_angles_degrees": [144.5], "iao_charge": -0.86, "iao_charge_in_the_clean_stack": -0.85}], "distances_across_the_defect_angstrom": {"Ga137–Ga107": 3.19, "Ga140–Ga107": 3.24, "Ga137–Ga143": 3.31, "Ga140–Ga143": 3.33, "Ga140–Ga137": 3.34, "Ga107–Ga143": 3.47}, "new_bonds_angstrom": {"Ga107–O152": 2.09, "Ga137–O217": 1.88, "Ga140–O152": 1.98, "Ga143–O152": 2.08, "Al176–O226": 2.03, "O182–Si258": 1.73, "Al195–O217": 1.82, "O198–Al246": 2.06, "O219–Al232": 1.94, "O266–Al271": 1.99}, "broken_bonds_angstrom": {"O152–Al189": 3.29, "O152–Al195": 4.3, "O154–Al235": 2.61, "Al178–O219": 2.97, "O183–Al234": 2.62, "Al184–O251": 2.62, "O217–Si258": 3.21, "O240–Al271": 3.33}, "largest_move_of_a_host_atom_angstrom": {"within 5 Å": 3.0, "beyond": 1.0}, "included_correction_for_periodic_images_eV": 1.25}], "passivated_in_HSE06": [{"charge": "+2", "net_spin_moment_mu_B": 0, "atoms": [{"atom": "F276", "bonds_angstrom": {"Ga140": 2.036, "Ga137": 2.069}, "bond_angles_degrees": [120.7], "iao_charge": -0.45}, {"atom": "O154", "bonds_angstrom": {"Si238": 1.63, "Ga139": 1.888, "Ga143": 2.175}, "bond_angles_degrees": [85.3, 123.6, 140.6], "iao_charge": -0.83, "iao_charge_in_the_clean_stack": -0.85}, {"atom": "Al235", "bonds_angstrom": {"O157": 1.71, "O153": 1.785, "O203": 1.798, "O185": 1.826}, "bond_angles_degrees": [99.5, 106.3, 108.2, 110.3, 110.9, 120.9], "iao_charge": 1.35, "iao_charge_in_the_clean_stack": 1.32}, {"atom": "Al174", "bonds_angstrom": {"O270": 1.671, "O266": 1.791, "O171": 1.902, "O250": 1.965}, "bond_angles_degrees": [83.7, 87.5, 110.9, 114.1, 117.6, 130.0], "iao_charge": 1.37, "iao_charge_in_the_clean_stack": 1.35}, {"atom": "O211", "bonds_angstrom": {"Si215": 1.62, "Al261": 1.768}, "bond_angles_degrees": [121.6], "iao_charge": -0.9, "iao_charge_in_the_clean_stack": -0.88}, {"atom": "O219", "bonds_angstrom": {"Al261": 1.697, "Al178": 1.8}, "bond_angles_degrees": [133.4], "iao_charge": -0.92, "iao_charge_in_the_clean_stack": -0.91}, {"atom": "Al222", "bonds_angstrom": {"O263": 1.759, "O248": 1.806, "O216": 1.811, "O267": 1.845}, "bond_angles_degrees": [92.4, 96.7, 100.5, 106.5, 115.1, 141.2], "iao_charge": 1.38, "iao_charge_in_the_clean_stack": 1.36}, {"atom": "Al246", "bonds_angstrom": {"O226": 1.725, "O218": 1.737, "O193": 1.82, "O203": 1.859}, "bond_angles_degrees": [92.9, 101.6, 103.9, 104.3, 104.6, 144.3], "iao_charge": 1.38, "iao_charge_in_the_clean_stack": 1.35}], "new_bonds_angstrom": {"Ga137–F276": 2.07, "Ga140–F276": 2.04, "Ga143–O154": 2.18, "Al206–O249": 2.08, "Al231–O256": 2.23}, "broken_bonds_angstrom": {"O154–Al235": 2.8, "Al174–O211": 2.45, "O219–Al222": 2.64, "Al246–O260": 2.52}, "largest_move_of_a_host_atom_angstrom": {"within 5 Å": 0.73, "beyond": 0.54}, "included_correction_for_periodic_images_eV": 0.51, "near_atoms_angstrom": {"F276": [-0.38, 0.75, -1.1], "Ga140": [1.52, 1.12, -0.47], "O158": [-0.24, -1.24, 1.49], "Ga143": [-1.07, -1.86, 0.02], "O155": [1.47, 1.41, 1.36], "O152": [-1.76, 1.62, 1.27], "Ga137": [-1.94, 1.97, -0.51], "Al189": [-0.13, 1.85, 2.15], "N129": [0.37, -2.62, -1.01], "N126": [2.61, -0.21, -1.2], "Ga147": [2.16, -2.02, -0.53], "O162": [2.47, -1.52, 1.15], "Si258": [-0.67, -0.99, 3.02], "N125": [-2.68, -1.68, -1.05], "O217": [-0.52, 0.58, 3.29], "Ga107": [-0.44, 0.55, -3.38], "N127": [1.74, 2.87, -1.15], "O154": [-2.43, -3.2, 1.06], "O267": [0.24, 2.82, 3.67], "Ga139": [-3.14, -3.56, -0.65], "Si238": [-2.91, -2.97, 2.61], "O157": [-0.07, -4.89, 1.37], "Al222": [-0.11, 1.92, 5.24], "O248": [1.48, 1.08, 5.36], "O203": [-2.25, -4.28, 3.41], "O263": [-1.18, 0.69, 5.9], "O153": [-2.97, 5.1, 1.41], "Al235": [-1.35, -5.43, 2.37], "O185": [-1.02, 5.0, 3.66], "O219": [-2.39, 3.18, 5.67], "O270": [5.75, 0.36, 3.97], "O216": [0.03, 3.43, 6.23], "O266": [3.88, 1.19, 6.11], "Al178": [-1.26, 4.59, 5.6], "O193": [-4.21, 5.04, 3.86], "Al246": [-3.24, -4.97, 4.82], "O226": [-3.8, -3.57, 5.66], "O250": [-4.22, 1.03, 6.47], "Al174": [5.53, 0.75, 5.58], "Al261": [-3.89, 2.93, 6.41], "O211": [-5.37, 3.13, 5.46], "O218": [-2.05, -5.59, 5.92], "Si215": [-5.64, 4.47, 4.59], "O171": [5.41, -0.75, 6.73]}}, {"charge": "+1", "net_spin_moment_mu_B": 1, "atoms": [{"atom": "F276", "bonds_angstrom": {"Ga140": 1.956, "Ga143": 1.985}, "bond_angles_degrees": [136.3], "iao_charge": -0.44}, {"atom": "Ga107", "bonds_angstrom": {"N92": 1.923, "N98": 1.931, "N95": 1.932}, "bond_angles_degrees": [109.8, 113.7, 113.9], "iao_charge": 0.69, "iao_charge_in_the_clean_stack": 0.85}], "new_bonds_angstrom": {"Ga140–F276": 1.96, "Ga143–F276": 1.99}, "largest_move_of_a_host_atom_angstrom": {"within 5 Å": 0.47, "beyond": 0.12}, "hirshfeld_spins": {"Ga107": 0.26, "Ga137": 0.19, "N92": 0.09, "F276": 0.08}, "hyperfine_couplings_MHz": [{"atom": "F276", "isotope": "F-19", "isotropic": 1059.7, "principal_values": [957.6, 964.8, 1256.8]}, {"atom": "Ga107", "isotope": "Ga-69", "isotropic": 788.9, "principal_values": [718.7, 720.5, 927.4]}, {"atom": "Ga137", "isotope": "Ga-69", "isotropic": 660.1, "principal_values": [612.1, 614.9, 753.3]}, {"atom": "N92", "isotope": "N-14", "isotropic": 27.6, "principal_values": [23.0, 23.1, 36.6]}], "localised_orbitals": [{"eV": 1.27, "spin": "up", "filling": 1.0, "share_on_the_near_atoms": 0.62, "largest_shares": {"Ga107": 0.23, "Ga137": 0.16, "F276": 0.11, "N92": 0.09}}, {"eV": 2.8, "spin": "down", "filling": 0.0, "share_on_the_near_atoms": 0.6, "largest_shares": {"Ga107": 0.2, "Ga137": 0.15, "F276": 0.11, "N92": 0.07}}], "included_correction_for_periodic_images_eV": 0.13}, {"charge": "0", "net_spin_moment_mu_B": 0, "atoms": [{"atom": "F276", "bonds_angstrom": {"Ga143": 1.898, "Ga140": 1.932}, "bond_angles_degrees": [146.8], "iao_charge": -0.45}], "new_bonds_angstrom": {"Ga107–Ga137": 2.65, "Ga140–F276": 1.93, "Ga143–F276": 1.9}, "largest_move_of_a_host_atom_angstrom": {"within 5 Å": 0.69, "beyond": 0.16}, "localised_orbitals": [{"eV": 0.94, "spin": "both", "filling": 1.0, "share_on_the_near_atoms": 0.56, "largest_shares": {"Ga107": 0.22, "Ga137": 0.19, "N92": 0.09, "F276": 0.07}}], "included_correction_for_periodic_images_eV": 0.0}], "higher_forms_with_the_passivant": {"charge +1": {"HSE06": [{"eV_higher": 0.14, "net_spin_moment_mu_B": 1, "new_bonds_angstrom": {"Ga107–F276": 2.05, "Ga137–F276": 2.03, "Ga140–F276": 2.1}}], "r²SCAN": [{"eV_higher": 0.11, "net_spin_moment_mu_B": 1, "new_bonds_angstrom": {"Ga107–F276": 2.05, "Ga137–F276": 2.03, "Ga140–F276": 2.09}}, {"eV_higher": 0.7, "net_spin_moment_mu_B": 1, "new_bonds_angstrom": {"Ga107–F276": 1.98, "Ga140–F276": 2.09, "Ga143–F276": 2.17, "Al192–O249": 2.0, "Al192–O270": 2.06}, "broken_bonds_angstrom": {"O155–Al192": 3.97}}]}, "charge 0": {"r²SCAN": [{"eV_higher": 0.42, "net_spin_moment_mu_B": 0, "new_bonds_angstrom": {"Ga107–F276": 1.91, "Ga137–F276": 1.91, "Ga140–Ga143": 2.63}}, {"eV_higher": 0.73, "net_spin_moment_mu_B": 0, "new_bonds_angstrom": {"Ga107–F276": 1.94, "Ga137–Ga140": 2.74, "Ga143–F276": 1.98}}]}}, "run_times": ["r²SCAN relaxation in our DFT code, 118 runs (274 to 276 atoms): 99 to 2,020 s each on 16 vCPUs (AMD EPYC, AMD EPYC 9755, AMD EPYC 9R45, Intel Xeon, Intel Xeon 6975P-C, Intel Xeon Platinum 8259CL).", "search of the defect's forms with the learned potential PET-MAD, 6 runs (274 to 276 atoms): 138 to 440 s each on 16 vCPUs (AMD EPYC, Intel Xeon).", "r²SCAN single point with a search for lower states in our DFT code, 18 runs (274 to 276 atoms): 134 to 1,734 s each on 16 vCPUs (AMD EPYC, AMD EPYC 9755, Intel Xeon).", "r²SCAN rough single points on the proposed forms in our DFT code, 18 runs (274 to 276 atoms): 95 to 346 s each on 16 vCPUs (AMD EPYC, AMD EPYC 9755, Intel Xeon, Intel Xeon 6975P-C).", "relaxations with a learned potential, and not DFT, 26 runs (274 to 276 atoms): 8 to 20 s each on one shared H100.", "HSE06 relaxation in our DFT code, 6 runs (275 to 276 atoms): 426 to 1,505 s each on 16 vCPUs (AMD EPYC, AMD EPYC 9755, Intel Xeon, Intel Xeon Platinum 8259CL).", "HSE06 single point with a search for lower states in our DFT code (275 atoms): 43 s on one H200.", "HSE06 relaxation in our DFT code, 9 runs (274 atoms): 19 to 41 s each on one H100.", "HSE06 single point with a search for lower states in our DFT code, 10 runs (274 to 275 atoms): 679 to 2,539 s each on 32 vCPUs (AMD EPYC, Intel Xeon).", "HSE06 relaxation in our DFT code, 7 runs (275 to 276 atoms): 543 to 4,145 s each on 32 vCPUs (AMD EPYC, AMD EPYC 9755, Intel Xeon).", "r²SCAN single point with a search for lower states in our DFT code (274 atoms): 13 s on one H100.", "HISS single point with a search for lower states in our DFT code, 10 runs (274 to 275 atoms): 843 to 3,776 s each on 32 vCPUs (AMD EPYC, AMD EPYC 9755, Intel Xeon).", "HISS single point with a search for lower states in our DFT code (275 atoms): 75 s on one H100.", "TASK single point with a search for lower states in our DFT code, 11 runs (274 to 275 atoms): 131 to 837 s each on 16 vCPUs (AMD EPYC, Intel Xeon).", "HSE06 single point with a search for lower states in our DFT code, 5 runs (276 atoms): 39 to 90 s each on one H100.", "r²SCAN relaxation in our DFT code (275 atoms): 18 s on one H100."]}